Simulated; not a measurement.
{"formula": "Cr2CoIr", "space_group": "P4/mmm", "property": "magnetocrystalline anisotropy and orbital moments", "method": {"name": "r²SCAN with spin–orbit coupling, in the projected form, by second variation, summed by tetrahedra", "program": "dft", "known_error": "On 20 ferromagnetic metals in our tests, given their measured structures and orders, it had the measured easy direction for 16 and the anisotropy constant within a factor of two for 10, but another order can reverse its sign. r²SCAN has no unique form for spins that can tilt. On 60 random magnets with small cells, in the DFT code but with smearing, older PAW data and coarser k-meshes, the spin–orbit part in its multicollinear form, which we trust less, differed from the projected form's by a median of 21%, and had the other sign for 6. In the projected form, second variation came within 10% of self-consistent runs for 56 of the 58 of those that had both."}, "notes": ["The anisotropy field is 2K/M, the magnetic hardness is √(K/μ₀M²), and the bound on the energy product is for a coercivity as large as that field.", "With so heavy an element, second variation can be a third off a self-consistent result.", "The anisotropy is for 0 K, and includes the dipolar energy. We haven't tested the orbital moments against measurements.", "The remaining notes are on the crystal's structure and ground state.", "r²SCAN puts the magnetic metals Cr, Fe and Co too low in energy beside many of their compounds, so one that has been made can seem unstable, most of all where that element is among its competing phases.", "r²SCAN can give a metal moments that are too large, or that the real one lacks, and can choose the wrong order.", "r²SCAN's large moments on Cr made several metals' volumes over 5% too large in our tests."], "caution": "The crystal's structure or ground state is in some doubt; see the notes after the results.", "structure": {"cell": {"a": 3.656, "c": 3.801}, "sites": [["Cr", "2e", 0, 0.5, 0.5], ["Co", "1a", 0, 0, 0], ["Ir", "1c", 0.5, 0.5, 0]], "relaxed_in": "r²SCAN", "starting_structure": "a calculated one from the Alexandria database"}, "values": {"anisotropy_constant_MJ_per_m3": 2.54, "anisotropy_energy_meV_per_magnetic_atom": 0.27, "easy_axis": "c", "hard_axis": "b", "direction_is_clear_of_the_k_point_error": true, "anisotropy_field_T": 27, "magnetic_hardness_parameter": 7.51, "bound_on_the_energy_product_kJ_per_m3": 11, "spin_magnetisation_T": 0.24, "orbital_moments_μB": {"spins along c": {"Cr": -0.008, "Co": 0.09, "Ir": 0.031}, "spins along a": {"Cr": 0.009, "Co": 0.068, "Ir": 0.034}}}, "ground_state": {"method": "r²SCAN", "program": "dft", "energy_above_hull_meV_per_atom": 105, "magnetic_order": "ferrimagnetic"}, "notes_on_the_results": {"notes": ["In the calculated order, spins are opposed in all of the Cr–Cr pairs at 2.59 Å and in half of the Co–Cr pairs at 2.64 Å. The real crystal's pattern can be another.", "Spin–orbit coupling is added to the collinear state by second variation. In r²SCAN the spin moments within atomic spheres are Cr 2.45 and −2.69; Co 1.22; Ir 0.11 μB. The magnetic atoms are taken to be those of Cr and Co.", "The easiest direction is c. Spins along a cost 0.268 meV per magnetic atom more, and along b, the hardest, 0.324. The barrier between the first two is K = 2.54 MJ/m³, to within about 0.27 from the k-points and how they are summed. The order has less symmetry than the crystal, and these directions are for one of its domains.", "In meV per magnetic atom, the energy along a less that along c is made of +0.203 from spin–orbit coupling in second variation with smearing, +0.018 from removing the smearing and +0.047 from the dipolar fields between the atoms (without a sample's shape). Half the change in each element's spin–orbit energy is Cr +0.105, Co −0.097, Ir +0.159. That splits what two elements cause together equally between them, and would add up to the first part if second order were exact.", "Orbital moments are means over a site's atoms, projected on orthogonalised (Löwdin) atomic orbitals, in second variation, and positive where parallel to the atom's spin.", "The dipolar part is summed over the spin density of the run without spin–orbit coupling. It leaves out each atom's field on itself, taking an atom to be all the points that lie nearest to it. With touching spheres as the atoms, it would be +0.048 meV per magnetic atom, in place of +0.047.", "In its projected form, r²SCAN sees the spin density only along the direction that is being tested, so a tilt of the spins away from that direction has no exchange field.", "The finest k-mesh has 18,522 points. The directions' energies are summed on it by tetrahedra, which have no smearing but converge more slowly with the k-mesh. The density, the spin and orbital moments and the elements' shares have a Gaussian smearing of 0.1 eV. The PAW data and the cutoff, of 627 eV, are the defaults of the DFT code.", "The remaining notes are on the crystal's structure and ground state.", "In its magnetic order, a distortion strains the crystal by up to 1.4%, which is averaged out in the structure that is given."]}, "run_times": {"this_property": ["r²SCAN single point (4 atoms, 686 k-points, spin-polarised): 39 s on 4 vCPUs (Intel Xeon).", "NumPy and SciPy, dipolar sum over the spin density: 3 s on 4 vCPUs (Intel Xeon).", "r²SCAN single point with force-theorem magnetic anisotropy, continued from the converged state, 2 runs (4 atoms, 686 k-points, spin-polarised): 5.5 min (5,488-point k-mesh for the non-self-consistent bands) and 10 min (18,522-point k-mesh for the non-self-consistent bands) on 4 vCPUs (Intel Xeon).", "Together these used 65 vCPU-minutes."]}}